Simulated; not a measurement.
{"formula": "K2AgPdF6", "space_group": "Fm-3m", "property": "electric field gradients and quadrupole couplings", "method": {"name": "r²SCAN", "program": "dft", "known_error": "In our tests on 74 crystals, none a known magnet or with a U, 83 quadrupole couplings lay typically 10% from the measured ones, but small ones can be far off, and in four salts with nearly degenerate d orbitals Fe's Mössbauer splittings were mostly 1.6 to 3 times too large."}, "notes": ["The gradients are for atoms at rest. Vzz is the tensor's principal value of largest size.", "The gradients are those of the magnetic state, whose order, uneven filling of the orbitals or slight distortion can give a site a gradient or an asymmetry that the structure's symmetry forbids. Where it makes a site's atoms differ, the largest is given.", "The remaining notes are on the crystal's structure and ground state.", "Without a U, r²SCAN can turn an insulating oxide or halide with moments into a metal.", "r²SCAN can give a metal moments that are too large, or that the real one lacks, and can choose the wrong order."], "caution": "The crystal's structure or ground state is in some doubt; see the notes after the results.", "structure": {"cell": {"a": 8.601}, "sites": [["K", "8c", 0.25, 0.25, 0.25], ["Ag", "4a", 0, 0, 0], ["Pd", "4b", 0.5, 0.5, 0.5], ["F", "24e", 0.2605, 0, 0]], "relaxed_in": "r²SCAN", "starting_structure": "a calculated one from the Materials Project"}, "values": {"sites": {"K": {"Vzz_1e21_V_per_m2": 0.0}, "Ag": {"Vzz_1e21_V_per_m2": 0.0}, "Pd": {"Vzz_1e21_V_per_m2": 0.0}, "F": {"Vzz_1e21_V_per_m2": 14.9, "asymmetry": 0.0, "Vzz_axis": "along ⟨100⟩ (along its bonds to Ag and Pd)"}}}, "ground_state": {"method": "r²SCAN", "program": "dft", "energy_above_hull_meV_per_atom": 13, "magnetic_order": "ferromagnetic"}, "notes_on_the_results": {"notes": ["Among the atoms of F, Vzz lies along 3 different directions.", "By Löwdin's projections, F's p orbital along the axis of Vzz holds 1.75 electrons, and the two across it 1.97 each on average. These counts move charge from anions to cations, so they compare only between sites with like neighbours, and to about 0.03 electron. In our tests such counts followed large changes of a gradient, but not always those of about 10%.", "The remaining notes are on the crystal's structure and ground state.", "The Pd ions lie on a symmetry axis and, by a rough count from the net moment, may have their d level partly filled. Uniform strains that split it led to no clearly lower state, but no run started from a Jahn–Teller distortion that alternates from ion to ion. So r²SCAN could have missed a gap that needs such a distortion, or an order of the orbitals or charges."]}, "run_times": {"this_property": ["r²SCAN single point with electric field gradients, 2 runs (10 atoms, spin-polarised): 27 s (11×11×11 k-mesh) and 41 s (14×14×14 k-mesh) on 16 vCPUs (Intel Xeon).", "r²SCAN single point (10 atoms, 8×8×8 k-mesh, spin-polarised): 44 s on 4 vCPUs (Intel Xeon).", "Together these used 21 vCPU-minutes."]}}